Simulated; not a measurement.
{"formula": "CaAg2S2", "space_group": "P-3m1", "property": "elastic stiffness", "method": {"name": "r²SCAN, from the stresses under strains of about 1% with the atoms relaxed, at 0 K", "program": "dft", "known_error": "In our tests of r²SCAN on semiconductors and insulators without moments, the bulk modulus was typically 6% from the measured one (167 crystals), and the shear modulus 4%, mostly too high (57)."}, "notes": ["The constants are the independent ones, in Voigt's notation, with x along a and y in the plane of a and b.", "The first three moduli are a polycrystal's, as Hill's means of Reuss's and Voigt's bounds, and they give the sound speeds and the Debye temperature. The hydrostatic bulk modulus is a single crystal's, in the limit of zero pressure. The minimum conductivity is Cahill's estimate of what vibrations alone would carry in the same solid fully disordered, at high temperature, and isn't the crystal's.", "An elastically stable crystal can still have unstable vibrations.", "The remaining notes are on the crystal's structure and ground state.", "r²SCAN puts Cu's and Ag's filled d levels too high, so such a compound's gap is typically 0.6 to 1.1 eV too narrow, and can close."], "structure": {"cell": {"a": 4.175, "c": 6.862}, "sites": [["Ag", "2d", "1/3", "2/3", 0.3811], ["Ca", "1a", 0, 0, 0], ["S", "2d", "1/3", "2/3", 0.7755]], "relaxed_in": "r²SCAN", "starting_structure": "a calculated one, made by putting other elements into a structure from the Materials Project or the Crystallography Open Database and relaxing it with the learned potential PET-OMat"}, "values": {"bulk_modulus_GPa": 66.0, "shear_modulus_GPa": 28.9, "young_modulus_GPa": 75.6, "poisson_ratio": 0.31, "elastically_stable": true, "elastic_constants_GPa": {"C11": 105, "C12": 50.1, "C13": 46.3, "C33": 98.8, "C44": 32.2, "C14": 6.3}, "density_g_per_cm3": 5.13, "hydrostatic_bulk_modulus_GPa": 65.9, "bulk_modulus_bounds_GPa": [65.9, 66.1], "shear_modulus_bounds_GPa": [28.3, 29.5], "universal_anisotropy_index": 0.22, "bulk_over_shear_modulus": 2.28, "young_moduli_along_x_y_z_GPa": [71.6, 71.6, 71.2], "linear_compressibilities_along_x_y_z_per_TPa": [4.75, 4.75, 5.67], "longitudinal_sound_speed_km_per_s": 4.51, "transverse_sound_speed_km_per_s": 2.37, "mean_sound_speed_km_per_s": 2.65, "debye_temperature_K": 288, "minimum_lattice_thermal_conductivity_W_per_m_K": 0.68}, "ground_state": {"method": "r²SCAN", "program": "dft", "energy_above_hull_meV_per_atom": 21, "magnetic_order": "none"}, "run_times": {"this_property": ["r²SCAN relaxation in a fixed cell for the elastic constants, 4 runs (5 atoms, 240 k-points, 4 steps): 7 to 27 s each on 4 vCPUs, summing to 73 s."]}}